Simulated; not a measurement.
{"formula": "Rb3Ca2BiO6", "space_group": "C2/m", "property": "refractive index and optical absorption", "method": {"name": "r²SCAN by independent particles, moved to HSE06's gap, without excitons, local fields, phonons or spin–orbit coupling", "program": "dft", "known_error": "In our tests on 54 crystals with direct gaps over 1.2 eV, it missed the refractive index measured below the gap by 3% on average, while Abbe numbers were about a quarter too high, and absorption near the edge was often only half the measured."}, "notes": ["If p, d or f levels of Bi form a band edge, spin–orbit coupling mixes them, which can brighten a weak or forbidden transition, though not one that parity forbids, and can shrink the spread between polarisations.", "The onsets share the error of HSE06's gap. In our tests on 150 semiconductors to which it gave 1 to 4 eV, HSE06 missed the measured gap by 0.3 eV on average, and was up to about 1 eV too narrow in ionic ones.", "The remaining notes are on the crystal's structure and ground state.", "The gap in r²SCAN is typically 20 to 30% too narrow, by our tests."], "values": {"refractive_index_at_long_wavelengths": 1.88, "electronic_permittivity": 3.55, "refractive_index_at_589_nm": 1.94, "refractive_index_at_589_nm_by_polarisation": {"perpendicular to the ab plane": 1.9, "along a": 1.96, "along b": 1.97}, "birefringence_at_long_wavelengths": 0.055, "birefringence_at_589_nm": 0.064, "abbe_number": 18, "onset_of_direct_absorption_at_1_per_μm_eV": 3.39, "onset_above_band_gap_eV": 0.18, "onset_of_direct_absorption_at_10_per_μm_eV": 3.75, "direct_absorption_at_589_nm_per_μm": 0, "efficiency_of_an_ideal_solar_cell_0.5_μm_thick_by_direct_absorption_percent": 1.7}, "structure": {"cell": {"a": 6.015, "b": 10.414, "c": 6.765, "beta": 107.23}, "sites": [["Rb", "2a", 0, 0, 0], ["Rb", "4g", 0, 0.3283, 0], ["Ca", "4h", 0, 0.1664, 0.5], ["Bi", "2d", 0, 0.5, 0.5], ["O", "4i", 0.2586, 0, 0.6822], ["O", "8j", 0.2116, 0.3486, 0.6793]], "relaxed_in": "r²SCAN", "starting_structure": "a calculated one from the Alexandria database"}, "ground_state": {"method": "r²SCAN", "program": "dft", "energy_above_hull_meV_per_atom": 0, "magnetic_order": "none"}, "notes_on_the_results": {"notes": ["Every transition is moved up by 0.94 eV, which makes the least direct gap 3.34 eV, as in HSE06. The band gap in HSE06 is 3.21 eV, and without phonons nothing is absorbed between the two.", "The transition across r²SCAN's least direct gap, at Γ, is weak: its Kane energy 2|p|²/m is 0.81 eV, as a mean over polarisations. That is summed over the 2 transitions within about 0.03 eV of the lowest. The first transition at that point whose mean Kane energy is 1 eV or more lies 0.13 eV higher.", "Some polarisation reaches 1 per μm at 3.34 eV, and at 3.47 eV all of them do, a spread of 0.13 eV. The first polarisation lies nearly perpendicular to the ab plane and the last along b, 90° apart.", "Up to 10 eV, the mean ε₂, smoothed by 0.1 eV, has peaks of 2.8 at 4.4 eV, 8.0 at 6.8 eV and 5.5 at 8.8 eV."]}, "run_times": {"this_property": ["HSE06 single point with band energies (12 atoms, 48 k-points, bands at 6 k-points): 11 s on 16 vCPUs (AMD EPYC).", "r²SCAN single point with independent-particle optics (12 atoms, 100 k-points, 101 bands, k·p interpolation between the k-points): 1.7 min on 4 vCPUs (Intel Xeon).", "r²SCAN single point with independent-particle optics (12 atoms, 100 k-points, 1 k-point for the optics, 29 empty bands): 21 s on 4 vCPUs (Intel Xeon).", "Together these used 11 vCPU-minutes."]}}